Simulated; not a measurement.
{"formula": "Li2YBiS4", "space_group": "P2/m", "property": "relaxed structure and formation energy", "method": {"name": "r²SCAN", "program": "dft", "known_error": "On compounds other than oxides and halides in our tests, it missed measured formation enthalpies by 0.06 eV per atom and volumes by 1.6% on average. Its competing phases and elements may have used any of our builds. Put on one zero, their energies agreed within 0.13 meV per atom in nine of ten, but about one magnetic run in fifty ended in another state."}, "notes": ["A learned potential took the relaxation's first steps, and DFT finished it. No distortion of lower symmetry was looked for, except any that an order of spins or orbitals brings, so the crystal may be unstable against one.", "The values with spin–orbit coupling rest on a further run, with no atom moved. All the others leave it out. In our tests on four compounds of Pb, formation energies lay 0.12 eV per atom below measured enthalpies on average without the coupling, and 0.03 below with it.", "The hull is built from a list of measured and predicted phases of these elements, in the same method. Most of those were relaxed by a learned potential and then loosely by DFT, which in a few left the potential's cell as it was.", "In our tests the cohesive energies of 22 transition metals missed by 0.4 eV per atom on average, and a compound carries its elements' errors in proportion.", "Without spin–orbit coupling, which lowers free atoms of Tl, Pb, Bi and Po, the cohesive energy is too high.", "A label such as Li1 counts that element's sites, in the structure's order.", "Without spin–orbit coupling, the gap in r²SCAN of a compound of Pb, Bi or Po can be far wider than the real one, as it is in PbTe and Bi₂Te₃.", "With spin–orbit coupling a gap in r²SCAN is usually too narrow, so it needn't be nearer the real one than the gap without."], "values": {"formation_energy_eV_per_atom": -1.482, "energy_above_hull_meV_per_atom": 3, "cohesive_energy_eV_per_atom": 4.15, "band_gap_eV": 2.36, "gap_is_direct": false, "least_direct_gap_eV": 2.7, "density_g_per_cm3": 4.34, "volume_Å3_per_atom": 21.03, "magnetic_order": "none", "formation_energy_with_spin_orbit_eV_per_atom": -1.436, "band_gap_with_spin_orbit_eV": 1.71, "least_direct_gap_with_spin_orbit_eV": 2.14, "dimensions_of_bonding": 3, "is_polar": false, "nearest_neighbours_Å": {"Li–S": 2.71, "Y–S": 2.75, "Bi–S": 2.8}, "neighbours": {"Li1": "6 S (4 at 2.71 and 2 at 2.74 Å) [LiS₆ octahedron, angles 87 to 93°]", "Li2": "6 S (4 at 2.76 and 2 at 2.79 Å) [LiS₆ octahedron]", "Y": "6 S at 2.75 Å [YS₆ octahedron]", "Bi": "6 S (2 at 2.80 and 4 at 2.81 Å) [BiS₆ octahedron]", "S1": "3 Li (1 at 2.74 and 2 at 2.76 Å), 2 Y at 2.75 Å and 1 Bi at 2.80 Å", "S2": "3 Li (2 at 2.71 and 1 at 2.79 Å), 1 Y at 2.75 Å and 2 Bi at 2.81 Å"}, "shortest_distances_of_other_pairs_Å": {"Li–Y": 3.86, "Li–Bi": 3.86, "Li–Li": 3.93, "Y–Y": 3.93, "Bi–Bi": 3.93, "Y–Bi": 3.95}, "lowest_mixture_of_other_formulas": [{"formula": "LiBiS2", "space_group": "R-3m", "share_of_atoms": 0.5, "formation_energy_eV_per_atom": -0.849, "structure_is_from": "the Materials Project"}, {"formula": "LiYS2", "space_group": "R-3m", "share_of_atoms": 0.5, "formation_energy_eV_per_atom": -2.123, "structure_is_from": "the Materials Project"}], "energy_above_that_mixture_meV_per_atom": 3}, "structure": {"cell": {"a": 6.647, "b": 3.932, "c": 6.859, "beta": 110.25}, "sites": [["Li", "1a", 0, 0, 0], ["Li", "1f", 0, 0.5, 0.5], ["Y", "1e", 0.5, 0.5, 0], ["Bi", "1g", 0.5, 0, 0.5], ["S", "2m", 0.2487, 0, 0.7541], ["S", "2n", 0.2422, 0.5, 0.2394]], "relaxed_in": "r²SCAN", "before_relaxation": {"source": "a calculated one from the Alexandria database", "space_group": "P2/m", "cell": {"a": 6.653, "b": 3.948, "c": 6.874, "beta": 110.19}, "sites": [["Li", "1a", 0, 0, 0], ["Li", "1f", 0, 0.5, 0.5], ["Y", "1e", 0.5, 0.5, 0], ["Bi", "1g", 0.5, 0, 0.5], ["S", "2m", 0.2475, 0, 0.7545], ["S", "2n", 0.2406, 0.5, 0.2392]]}}, "notes_on_the_results": {"notes": ["Through its 6 S, Li1 shares edges with 6 Li, 4 Y and 2 Bi, and corners with 6 Bi. Through its 6 S, Li2 shares edges with 6 Li, 2 Y and 4 Bi, and corners with 6 Y. Through its 6 S, Y shares edges with 6 Li, 2 Y and 4 Bi, and corners with 6 Li. Through its 6 S, Bi shares edges with 6 Li, 4 Y and 2 Bi, and corners with 6 Li.", "The formation energy is relative to bcc Li, hcp Y (ferromagnetic in r²SCAN, unlike the real metal; the moments lower that metal by about 40 meV per Y atom), rhombohedral Bi and orthorhombic S₈.", "Another structure of this formula, one from our own calculations in space group R-3m, lies 3 meV per atom below the crystal, which counts as a tie, and has nearly the same volume.", "No moments survive from a start with parallel spins.", "The band gap is indirect, from the zone-boundary point k = (0, 0.5, 0) to Γ. The least direct gap lies at the zone-boundary point k = (0, 0, 0.5). Here k is in the reciprocal axes of the conventional cell."]}, "run_times": {"relaxation_and_ground_state": ["The learned potential PET-MAD, first guess at the structure, which DFT may not use (8 atoms): 18 s on 4 vCPUs (AMD EPYC).", "r²SCAN single point, 3 runs (8 atoms): from 5 s (54 k-points, spin-polarised) to 10 s (240 k-points) on 4 vCPUs, summing to 22 s.", "r²SCAN relaxation (8 atoms, 54 k-points, 5 steps): 7 s on 4 vCPUs (AMD EPYC).", "r²SCAN single point with band energies, 2 runs (8 atoms, 54 k-points): 6 s (bands at 24 k-points) and 9 s (bands at 121 k-points) on 4 vCPUs (AMD EPYC).", "r²SCAN+SOC single point with band energies (8 atoms, 36 k-points, bands at 12 k-points): 10 s on 4 vCPUs (AMD EPYC).", "r²SCAN+SOC single point with band energies (8 atoms, 36 k-points, with a search for the band edges over many further k-points): 6 s on 16 vCPUs (AMD EPYC).", "Together these used 6.4 vCPU-minutes."]}}